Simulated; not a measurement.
{"step": "SiI3* → SiI2* + I*", "face": "MnP-type RhSi(011)", "about": "Part of a network of reactions for the thermal atomic layer deposition of RhSi on itself. The slab was cut from the crystal at rev-vdW-DF2's lattice (a = 5.570, b = 3.107, c = 6.393 Å), and is 7.0 Å thick, with its lowest 50% of atoms held and Si outermost. In rev-vdW-DF2 it had the lowest surface energy of 38 endings of 9 low-index faces that aren't polar, each in its smallest cell, at chemical potentials midway between those of the film's equilibria with its two neighbouring solids. In rev-vdW-DF2's tests of this slab with Cl, CO and an adatom, a finer k-mesh than the energies' moved an energy of adsorption by up to 0.02 eV (1.2%), and more held layers by 0.05 eV (3.8%), where the percentages are of those energies' mean size. The film is taken to be this form of the crystal, though it may grow in another, or be amorphous.", "method": "Plane-wave PAW DFT in our DFT code. rev-vdW-DF2 made the structures and vibrations, from starts that learned potentials proposed, and r²SCAN+rVV10, optB88-vdW and RPBE are single points on those structures. optB88-vdW is close kin to rev-vdW-DF2, so their agreement shows little, and RPBE has no dispersion, so it binds large fragments too weakly. A star marks what is adsorbed. Each fragment is alone in its cell on a clean face, where a film that grows is crowded and rough. Energies are electronic, with no zero-point energy unless they say so. The slab is Rh48Si48, with its lowest 48 atoms held, in a cell of 1.58 nm² by 25 Å, with a dipole correction. Its k-mesh is 2×2 shifted for structures and 2×2 shifted for energies, which are extrapolated from a Gaussian smearing of 0.2 eV. Each energy had a search for lower electronic states. rev-vdW-DF2's also tested for a magnet, and the other methods have spin only where it found one. Wavenumbers are with the slab held still, so by the reduced mass the stretch of a bond to one of its atoms is too low, by up to about half where that atom is much the lighter. Reactants and products are each at their lowest found, and apart, from runs that aren't among those timed here. Atoms count as bonded within 1.22 times the sum of their covalent radii plus 0.1 Å, and hollows of different stacking aren't told apart.", "search": "The learned potential PET-MAD began 18 scans and 40 guesses with the bonds half made, and refined the lowest, which it also tried at 24 other places. Another learned potential climbed from 32 copies of the lowest tops. DFT tried 3 of the lowest paths, and a lower one may exist. Moves between sites and conformers are taken to be faster than the step. One calculator jumped between all these structures, which is the likely cause of any warning on its trajectory's energy.", "known_errors": ["Against 15 barriers of small molecules on Ru, Rh, Ir and NiAl, derived from measurements (three are those of functionals that match molecular beams, one of them RPBE), the mean absolute error was 0.41 eV (46% of the mean size) in rev-vdW-DF2, 0.50 (55%) in r²SCAN+rVV10, 0.35 (39%) in optB88-vdW and 0.16 (18%) in RPBE. On average rev-vdW-DF2 put the 7 from the gas 0.56 eV (77%) too low, the 5 splittings on the surface 0.29 eV (31%) too low and the 3 recombinations 0.28 eV (22%) too high. In rev-vdW-DF2, 29 differences between them of over 0.2 eV (0.87 on average) were 58% off, and 86% had the right sign. So rev-vdW-DF2 missed our pass mark (0.2 eV and 25%, with differences under 50% off and 85% right in sign). RPBE met it. Trends between faces are barely tested. No measured case had a halogen, a precursor or a large ligand, or was on Mo or a silicide.", "A random 162 steps were searched again on PET-MAD alone, about three times as hard and from another seed. In rev-vdW-DF2 its top was over 0.1 eV lower (about 14% of a typical barrier) in 24, and that much higher in 11. Only 10 of the lower ones were converged saddles that lead to the products, and those were at most 0.5 eV lower.", "As a test of the program alone, VASP made r²SCAN+rVV10 single points on the same structures for 1099 steps of smaller fragments without spin. Its barriers differed from our DFT code's by a mean 0.004 eV (0.6% of their mean size), and by at most 0.03."], "outcome": "On the lowest proposed path DFT found no saddle, and its start relaxed straight to the products. The top is no stationary point: DFT relaxed it with its reacting coordinates held where PET-MAD's path was highest, and with springs on any other bond within the adsorbate that was about to part.", "rates": {"about": "By transition-state theory, at kT/h over the highest in free energy of the top and the two sides, with no tunnelling, diffusion or count of equivalent paths. Where two fragments meet, a constant is per site, and is to be multiplied by both coverages. The adsorbate's atoms vibrate harmonically on a rigid slab, with imaginary modes and those under 50 cm⁻¹ raised to that, which understates the entropy of what is loosely bound.", "°C": [200, 300, 400], "backward": {"rev-vdW-DF2_zero_point_change_to_the_top_eV": -0.01, "rev-vdW-DF2_prefactor_over_the_top_at_300_°C_per_s": "3.0e+12", "log10_rate_constant_per_s": {"rev-vdW-DF2": [6.3, 7.4, 8.1], "r²SCAN+rVV10": [6.0, 7.1, 7.9], "optB88-vdW": [7.1, 8.1, 8.7], "RPBE": [9.0, 9.6, 10.1], "range": [3.0, 2.5, 2.2], "range_without_RPBE": [1.1, 1.0, 0.8]}}}, "in_rev-vdW-DF2": {"apart": {"I*": "I to 2 Rh and 1 Si", "SiI2*": "I to 1 Rh; Si to 2 Rh; I to 1 Si"}, "along_the_path": {"top": {"eV_against_the_top_on_the_structures_mesh": 0.0, "parting_I1–Si2_Å": 2.83, "bonded": "I to 1 Si (×2); Si to 1 Rh"}, "after": {"eV_against_the_top_on_the_structures_mesh": -0.68, "parting_I1–Si2_Å": 4.65, "bonded": "I to 1 Si (×2); Si to 2 Rh"}}, "at_the_top": {"bonds_to_the_slab_Å": {"I1–Si(s)": [2.72], "Si2–Rh(s)": [2.28], "I4–Si(s)": [2.81]}, "own_bonds_Å": {"I1–Si2": 2.83, "Si2–I3": 2.52, "Si2–I4": 2.68}, "bader_charge_e": -0.1, "bader_charges_e": {"I1": -0.35, "Si2": 0.96, "I3": -0.4, "I4": -0.31}, "work_function_eV": {"clean": 4.84, "with_it": 4.83}, "d_band_centre_of_the_bonded_atoms_when_clean_eV": -2.07, "largest_move_of_a_slab_atom_Å": 0.19, "wavenumbers_cm-1": "14 22 31 34 47 60 63 76 99 146 280 370", "structure_Å": "I1 0.00 0.00 2.88; Si2 -1.23 2.22 1.61; I3 -0.25 4.07 3.02; I4 -3.66 1.92 2.69; Si(s) 0.21 -0.33 0.19; Rh(s) -0.56 1.85 -0.54; Si(s) -4.48 2.66 0.10"}}, "notes": ["SiI3* has no energy, as it relaxed to SiI2* + I*."], "run_times": ["a search for a fragment's poses with the learned potential PET-MAD (100 atoms): 583 s on 16 vCPUs (Intel Xeon).", "a search for a step's saddles with the learned potential PET-MAD (100 atoms): 1,603 s on 16 vCPUs (Intel Xeon).", "rev-vdW-DF2 search for a saddle and its ends in our DFT code, with the learned potential PET-MAD choosing the steps, 2 runs (100 atoms): 588 to 1,404 s each on 16 vCPUs (AMD EPYC).", "rev-vdW-DF2 relaxation of a slab in our DFT code (96 atoms): 34 s on 16 vCPUs (AMD EPYC).", "rev-vdW-DF2 single point on a slab in our DFT code, with a search for lower electronic states, 3 runs (96 to 100 atoms): 30 to 331 s each on 16 vCPUs (AMD EPYC).", "r²SCAN+rVV10 single point on a slab in our DFT code, with a search for lower electronic states, 2 runs (96 to 100 atoms): 138 to 392 s each on 16 vCPUs (AMD EPYC, Intel Xeon).", "optB88-vdW single point on a slab in our DFT code, with a search for lower electronic states, 2 runs (96 to 100 atoms): 26 to 38 s each on 16 vCPUs (AMD EPYC).", "RPBE single point on a slab in our DFT code, with a search for lower electronic states, 2 runs (96 to 100 atoms): 19 to 34 s each on 16 vCPUs (AMD EPYC).", "searches for saddles and their ends with a learned potential, and not DFT (100 atoms): 10 s on one shared H100.", "rev-vdW-DF2 force constants of an adsorbate by finite differences in our DFT code (100 atoms): 605 s on 16 vCPUs (AMD EPYC)."]}